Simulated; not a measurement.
{"material": "amorphous SiO₂/largely crystalline HfO₂ with an oxide layer of 75% W and 25% Pb", "family": "dipole layers between amorphous silica and largely crystalline hafnia", "design": {"dopant": "Pb", "codopant": "W", "share": 75}, "added_cations_1e14_per_cm2": {"Pb": 1.81, "W": 5.44}, "method": "Learned potentials made this structure. NEP89 quenched the two films, and PET-MAD relaxed them, and then, with every mass set to 25 u, melted the middle of the stack at 5000 K, held it at 3200 K for 4.5 ps, cooled it to 1400 K in 9 ps and then to 100 K, and relaxed it. r²SCAN at 500 eV (PAW, Γ point, dipole correction) then relaxed it for up to 12 steps, towards 0.12 eV/Å. Atoms tagged 0 stayed where the potentials put them, and those tagged 2 moved as one body. The undoped stacks' and crystalline oxides' values were calculated beforehand in the DFT code, with the same PAW files. A threshold shift is the vacuum step of a blank, which is the same stack with a layer of HfO₂, less this stack's.", "check_against_measurements": "This method missed its check: for six elements, differences between mean shifts were 0.32 V off, where 0.25 was allowed and predicting no change gives 0.44. That supports a large change's direction, and not its size. The other quantities are unchecked. No measured shift was compared for Pb. No measured shift was compared for W.", "limits": "There is no silicon channel, gate metal or fixed charge, and the layer was put at the interface by hand. The potentials have no explicit long-range electrostatics. PET-MAD's energies favour large dipoles more than r²SCAN's do, so it probably exaggerates differences between layers. The slab's free faces can set its gap. The melt's height is fixed by an assumed volume for each oxide, which the added thickness mostly repeats.", "note": "This is one small glass. Its step scatters from glass to glass by 0.6 to 1.2 V, depending on the layer, so only the mean of many is a prediction. A state's shares are as the DFT code divides it among the atoms, and another division would give other shares.", "zero_of_the_shifts": "The blank only adds HfO₂ to HfO₂, which should shift nothing, yet its vacuum step lies 0.26 ± 0.05 V from that of the stack with no layer, for an unknown cause. So the zero of these shifts is unsure by about that much, and those from the blank were mostly more negative than the measured ones.", "threshold_shift_of_all_cells_V": {"mean": -0.523, "standard_error": 0.065, "cells": 128, "mean_from_the_stack_with_no_layer": -0.258}, "r2SCAN": {"vacuum_step_hafnia_less_silica_eV": -0.322, "slab_gap_eV": 3.067, "highest_filled_state_shares": {"Si": 0.0, "O": 0.95, "Hf": 0.05, "W": 0.0, "Pb": 0.0}, "lowest_empty_state_shares": {"Si": 0.0, "O": 0.39, "Hf": 0.08, "W": 0.53, "Pb": 0.0}, "threshold_shift_V": -1.186, "largest_force_left_eV_per_angstrom": 0.115, "dopants": {"Pb": {"effective_coordination_number": 3.09, "oxygen_bond_angstrom": 2.331, "share_of_its_oxygens_on_Si": 0.43, "share_of_its_oxygens_on_Hf": 0.29}, "W": {"effective_coordination_number": 4.37, "oxygen_bond_angstrom": 1.819, "share_of_its_oxygens_on_Si": 0.07, "share_of_its_oxygens_on_Hf": 0.7}}, "Si_O_Si_bridges": 46, "oxygens_on_one_Si": 4, "O_O_bonds": 0}, "structure_from_the_learned_potentials": {"cell_angstrom": [10.5, 10.5, 31.0], "elements": "Si O O O O O O Si O Si O O Si O Si Si O O O O O O O Si O Si Si Si O Si O O Si O Si O O O Si Si O O O O O O Si Si O O O O O O Si Si O O O O O Si Si O O O O Si O Si O Si O Hf Hf O Hf Hf Hf O O Hf Hf O O Hf Hf O Hf O O O O O O O Hf O Hf Hf O O O Hf O O O O O O Hf O O Hf O O O Hf O O O Hf O O O Hf O Hf O O O O O O O Hf Hf O Hf Hf O O O O W O O O Pb O O O W O O O O O O O O W O O Pb O W O O O W W", "tags": "0001010101010001011001101010100111000001011010011110001100101100101111101222212122212212112121222111122122112211111112222221122111212121122121111111111111111111111111111111", "positions_angstrom": [[4.192, 7.309, 6.545], [10.113, 2.678, 7.221], [5.676, 0.878, 5.423], [4.309, 4.586, 12.434], [7.445, 2.252, 6.929], [3.957, 7.242, 12.328], [2.158, 2.069, 6.7], [5.287, 7.718, 13.192], [2.629, 6.923, 6.318], [1.115, 2.356, 12.718], [1.363, 6.406, 8.646], [2.358, 5.571, 10.981], [7.486, 5.762, 8.879], [6.693, 7.176, 8.766], [5.198, 10.013, 6.242], [8.12, 0.341, 10.068], [8.448, 8.192, 6.679], [7.405, 5.354, 10.428], [8.581, 7.352, 11.68], [10.499, 6.681, 6.278], [5.989, 3.708, 5.555], [3.699, 2.757, 10.798], [0.578, 7.504, 10.822], [3.377, 1.341, 7.495], [10.273, 8.995, 12.892], [1.363, 6.176, 7.018], [10.415, 10.409, 12.052], [5.959, 2.256, 6.305], [5.846, 9.186, 12.721], [1.162, 3.162, 7.381], [6.44, 9.789, 7.263], [8.435, 4.855, 12.653], [1.023, 6.054, 10.21], [0.899, 10.258, 10.833], [8.837, 1.728, 7.526], [5.156, 6.067, 6.186], [8.263, 9.516, 9.082], [6.666, 4.734, 7.925], [5.213, 7.354, 9.383], [10.043, 4.876, 12.418], [4.788, 8.552, 5.639], [3.97, 0.034, 11.4], [4.734, 6.037, 10.169], [4.737, 2.256, 7.405], [6.581, 0.401, 10.638], [1.644, 3.34, 8.937], [6.424, 5.077, 6.331], [5.435, 9.927, 11.294], [8.964, 0.293, 11.436], [2.62, 2.614, 13.249], [0.206, 3.618, 13.134], [8.926, 6.031, 8.196], [8.643, 1.626, 9.133], [3.774, 10.405, 6.911], [3.952, 2.999, 12.404], [7.63, 6.044, 11.89], [4.245, 7.67, 8.143], [7.83, 5.786, 5.831], [5.328, 8.65, 10.281], [1.404, 4.589, 6.695], [0.023, 6.299, 13.07], [10.12, 7.581, 12.152], [8.938, 6.659, 6.685], [8.978, 0.225, 6.913], [0.408, 0.985, 13.187], [2.813, 1.052, 8.993], [10.394, 5.007, 10.79], [2.35, 2.324, 10.006], [1.187, 2.287, 11.104], [3.849, 5.838, 11.52], [6.371, 6.555, 12.752], [8.029, 9.513, 7.471], [5.526, 2.08, 20.538], [9.547, 1.573, 25.15], [4.299, 9.407, 24.049], [0.801, 7.968, 25.574], [6.048, 1.572, 25.151], [0.831, 3.146, 20.313], [9.547, 6.823, 25.149], [4.308, 10.049, 21.913], [2.549, 8.29, 23.757], [7.797, 9.41, 24.052], [2.549, 6.819, 25.146], [4.428, 4.458, 21.799], [0.795, 5.527, 25.516], [0.798, 4.156, 24.048], [9.49, 5.604, 21.47], [7.793, 5.529, 25.523], [2.472, 0.343, 21.406], [0.844, 9.634, 21.842], [7.799, 2.722, 25.576], [5.074, 7.273, 20.535], [6.049, 3.042, 23.761], [2.68, 9.448, 19.904], [7.8, 7.971, 25.577], [4.298, 7.968, 25.575], [7.797, 4.159, 24.051], [7.043, 5.665, 16.617], [8.167, 8.401, 20.299], [6.128, 0.299, 21.447], [7.856, 9.578, 21.961], [2.548, 3.04, 23.756], [4.296, 2.718, 25.575], [3.959, 7.948, 19.04], [7.793, 0.28, 25.525], [9.536, 0.32, 23.565], [7.731, 1.557, 21.63], [0.282, 7.742, 18.136], [0.801, 2.718, 25.574], [2.544, 0.315, 23.564], [1.131, 5.72, 18.297], [2.21, 6.968, 19.521], [4.588, 6.517, 17.77], [7.442, 2.892, 20.089], [4.395, 3.414, 18.305], [4.898, 9.527, 18.049], [0.32, 0.539, 16.792], [0.799, 9.406, 24.048], [9.547, 8.294, 23.761], [6.044, 0.319, 23.565], [0.795, 0.277, 25.518], [4.298, 4.157, 24.048], [2.545, 5.565, 23.563], [7.724, 6.889, 21.606], [6.008, 0.482, 15.992], [6.048, 6.82, 25.15], [6.042, 5.568, 23.563], [6.029, 5.817, 21.431], [0.807, 1.657, 21.737], [1.584, 1.224, 19.278], [4.299, 0.277, 25.52], [10.137, 4.972, 19.618], [6.049, 8.293, 23.761], [3.105, 2.269, 20.915], [9.536, 5.569, 23.564], [5.185, 4.794, 16.997], [9.581, 0.66, 21.446], [9.548, 3.044, 23.761], [2.548, 1.57, 25.148], [0.852, 8.545, 19.898], [4.298, 5.526, 25.519], [6.646, 9.708, 19.788], [7.818, 4.327, 21.681], [0.552, 4.346, 21.918], [6.158, 1.842, 14.748], [7.04, 1.412, 18.497], [2.147, 7.306, 14.463], [6.062, 3.249, 15.78], [2.603, 9.258, 10.131], [10.058, 7.422, 20.906], [4.235, 5.297, 15.415], [5.961, 4.517, 19.848], [3.296, 6.986, 15.7], [4.853, 7.74, 14.742], [9.894, 5.62, 16.921], [2.849, 8.341, 16.862], [7.786, 9.278, 17.42], [8.059, 3.822, 18.312], [9.48, 2.308, 20.095], [7.986, 6.781, 18.978], [0.889, 3.415, 17.906], [1.44, 1.706, 17.535], [2.918, 1.644, 16.658], [9.61, 9.802, 19.888], [0.482, 8.763, 16.109], [7.758, 1.756, 14.21], [6.482, 10.351, 17.784], [5.146, 2.184, 13.191], [2.509, 4.4, 19.71], [2.152, 5.797, 16.67], [4.139, 3.558, 20.138], [8.369, 5.485, 17.79]]}, "structure_after_r2SCAN": {"cell_angstrom": [10.5, 10.5, 31.0], "elements": "Si O O O O O O Si O Si O O Si O Si Si O O O O O O O Si O Si Si Si O Si O O Si O Si O O O Si Si O O O O O O Si Si O O O O O O Si Si O O O O O Si Si O O O O Si O Si O Si O Hf Hf O Hf Hf Hf O O Hf Hf O O Hf Hf O Hf O O O O O O O Hf O Hf Hf O O O Hf O O O O O O Hf O O Hf O O O Hf O O O Hf O O O Hf O Hf O O O O O O O Hf Hf O Hf Hf O O O O W O O O Pb O O O W O O O O O O O O W O O Pb O W O O O W W", "tags": "0001010101010001011001101010100111000001011010011110001100101100101111101222212122212212112121222111122122112211111112222221122111212121122121111111111111111111111111111111", "positions_angstrom": [[4.192, 7.309, 6.545], [10.113, 2.678, 7.221], [5.676, 0.878, 5.423], [4.346, 4.595, 12.407], [7.445, 2.252, 6.929], [4.07, 7.273, 12.328], [2.158, 2.069, 6.7], [5.417, 7.79, 13.145], [2.629, 6.923, 6.318], [1.193, 2.377, 12.722], [1.363, 6.406, 8.646], [2.409, 5.646, 10.994], [7.486, 5.762, 8.879], [6.693, 7.176, 8.766], [5.198, 10.013, 6.242], [8.12, 0.35, 10.057], [8.448, 8.192, 6.679], [7.456, 5.358, 10.432], [8.652, 7.362, 11.667], [10.499, 6.681, 6.278], [5.989, 3.708, 5.555], [3.736, 2.788, 10.733], [0.622, 7.543, 10.813], [3.377, 1.341, 7.495], [10.303, 9.042, 12.864], [1.363, 6.176, 7.018], [10.42, 10.455, 12.023], [5.959, 2.256, 6.305], [5.989, 9.217, 12.598], [1.162, 3.162, 7.381], [6.44, 9.789, 7.263], [8.527, 4.886, 12.668], [1.068, 6.085, 10.221], [0.884, 10.312, 10.787], [8.837, 1.728, 7.526], [5.156, 6.067, 6.186], [8.263, 9.516, 9.082], [6.666, 4.734, 7.925], [5.213, 7.354, 9.383], [10.135, 4.911, 12.446], [4.788, 8.552, 5.639], [3.991, 0.057, 11.398], [4.778, 6.034, 10.173], [4.737, 2.256, 7.405], [6.572, 0.448, 10.562], [1.644, 3.34, 8.937], [6.424, 5.077, 6.331], [5.456, 9.962, 11.236], [8.952, 0.307, 11.435], [2.724, 2.58, 13.208], [0.333, 3.669, 13.16], [8.926, 6.031, 8.196], [8.643, 1.626, 9.133], [3.774, 10.405, 6.911], [4.022, 3.01, 12.332], [7.708, 6.054, 11.887], [4.245, 7.67, 8.143], [7.83, 5.786, 5.831], [5.298, 8.694, 10.215], [1.404, 4.589, 6.695], [0.11, 6.348, 13.076], [10.178, 7.614, 12.15], [8.938, 6.659, 6.685], [8.978, 0.225, 6.913], [0.454, 1.013, 13.161], [2.813, 1.052, 8.993], [10.46, 5.031, 10.812], [2.37, 2.336, 9.992], [1.23, 2.321, 11.108], [3.905, 5.873, 11.535], [6.46, 6.577, 12.752], [8.029, 9.513, 7.471], [5.703, 2.468, 20.187], [9.733, 1.993, 24.792], [4.486, 9.826, 23.691], [0.987, 8.387, 25.215], [6.234, 1.991, 24.792], [1.032, 3.516, 20.01], [9.733, 7.242, 24.791], [4.501, 10.472, 21.565], [2.735, 8.71, 23.398], [7.983, 9.829, 23.694], [2.735, 7.239, 24.788], [4.625, 4.83, 21.426], [0.981, 5.946, 25.158], [0.984, 4.576, 23.689], [9.659, 6.004, 21.123], [7.979, 5.949, 25.164], [2.662, 0.74, 21.06], [1.035, 10.037, 21.487], [7.985, 3.141, 25.218], [5.287, 7.656, 20.16], [6.235, 3.462, 23.403], [2.923, 9.807, 19.593], [7.986, 8.39, 25.219], [4.484, 8.387, 25.217], [7.983, 4.579, 23.692], [7.279, 6.08, 16.26], [8.366, 8.781, 19.966], [6.316, 0.7, 21.101], [8.049, 9.982, 21.606], [2.734, 3.459, 23.397], [4.482, 3.138, 25.217], [4.128, 8.329, 18.682], [7.98, 0.7, 25.167], [9.722, 0.74, 23.207], [7.914, 1.954, 21.265], [0.435, 8.114, 17.859], [0.987, 3.138, 25.216], [2.73, 0.735, 23.206], [1.296, 6.112, 18.039], [2.38, 7.356, 19.239], [4.75, 6.816, 17.449], [7.629, 3.282, 19.735], [4.592, 3.76, 17.939], [5.162, 9.83, 17.652], [0.37, 0.899, 16.452], [0.985, 9.826, 23.69], [9.733, 8.714, 23.403], [6.23, 0.738, 23.207], [0.981, 0.696, 25.159], [4.484, 4.576, 23.69], [2.731, 5.985, 23.205], [7.907, 7.286, 21.276], [6.338, 0.787, 15.672], [6.235, 7.239, 24.791], [6.228, 5.988, 23.205], [6.224, 6.208, 21.067], [0.996, 2.06, 21.451], [1.602, 1.394, 19.023], [4.485, 0.696, 25.162], [10.29, 5.363, 19.26], [6.235, 8.712, 23.403], [3.239, 2.641, 20.447], [9.722, 5.989, 23.206], [5.435, 5.142, 16.661], [9.772, 1.058, 21.094], [9.734, 3.463, 23.403], [2.734, 1.99, 24.79], [1.059, 8.946, 19.599], [4.484, 5.945, 25.161], [6.833, 10.081, 19.452], [7.989, 4.728, 21.312], [0.739, 4.759, 21.553], [6.481, 2.142, 14.466], [7.268, 1.758, 18.159], [2.274, 7.71, 14.325], [6.367, 3.597, 15.433], [2.609, 9.286, 10.144], [10.25, 7.813, 20.585], [4.382, 5.571, 15.147], [6.138, 4.912, 19.46], [3.408, 7.263, 15.552], [5.019, 7.985, 14.682], [10.108, 5.998, 16.589], [2.997, 8.609, 16.737], [8.084, 9.6, 17.144], [8.22, 4.19, 17.942], [9.675, 2.709, 19.776], [8.17, 7.132, 18.668], [1.078, 3.695, 17.689], [1.525, 1.961, 17.301], [3.042, 1.816, 16.51], [9.796, 10.184, 19.552], [0.501, 9.114, 15.843], [8.056, 2.077, 13.846], [6.758, 10.658, 17.501], [5.298, 2.239, 13.009], [2.714, 4.824, 19.373], [2.304, 6.0, 16.397], [4.327, 3.95, 19.753], [8.578, 5.861, 17.455]]}, "run_times": ["melt and quench of 2 cells with the learned potential PET-MAD, 64 runs (172 atoms): 2,232 to 5,396 s each on 4 vCPUs (AMD EPYC, Intel Xeon).", "r²SCAN relaxation, 128 runs (172 atoms): 120 to 1,000 s each on 16 vCPUs (AMD EPYC, Intel Xeon).", "HSE06 single point, 4 runs (172 atoms): 479 to 562 s each on 16 vCPUs (AMD EPYC)."]}